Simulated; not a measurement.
{"formula": "GdBiO2Br2", "space_group": "P4mm", "property": "magnetocrystalline anisotropy and orbital moments", "method": {"name": "r²SCAN with spin–orbit coupling, in the projected form, by second variation, and then self-consistently", "program": "dft", "known_error": "On insulators of Gd and Eu in our tests, the results that passed our checks missed the measured anisotropy by up to 0.4 meV for each such atom. r²SCAN has no unique form for spins that can tilt. On 60 random magnets with small cells, in the DFT code but with older PAW data and coarser k-meshes, the spin–orbit part in its multicollinear form, which we trust less, differed from the projected form's by a median of 21%, and had the other sign for 6."}, "notes": ["In the calculated order, spins are opposed in all of the Gd–Gd pairs at 3.91 Å and in none at 5.52 Å. The real crystal's pattern can be another.", "A half-filled f shell has next to no orbital moment, so its own anisotropy is small. In our tests on gadolinium and on compounds of it and of europium, the results that passed our checks missed the measured anisotropy by up to 0.4 meV for each such atom in insulators, in r²SCAN, and by up to 1.8 in metals, in PBEsol.", "The anisotropy is for 0 K, and includes the dipolar energy. We haven't tested the orbital moments against measurements.", "The remaining notes are on the crystal's structure and ground state.", "Without spin–orbit coupling, a wide gap in r²SCAN+rVV10 of an oxide of Bi is typically within about 10% of the measured edge of absorption.", "With spin–orbit coupling a gap in r²SCAN+rVV10 is usually too narrow, so it needn't be nearer the real one than the gap without.", "r²SCAN+rVV10 can choose the wrong magnetic order, or give one to a crystal that really has none."], "caution": "The crystal's structure or ground state is in some doubt; see the notes after the results.", "structure": {"cell": {"a": 3.905, "c": 8.024}, "sites": [["Gd", "1a", 0, 0, 0], ["Bi", "1b", 0.5, 0.5, 0.3], ["O", "2c", 0.5, 0, 0.1478], ["Br", "1a", 0, 0, 0.5027], ["Br", "1b", 0.5, 0.5, 0.8128]], "relaxed_in": "r²SCAN+rVV10", "starting_structure": "a calculated one, made by putting other elements into a structure from the Materials Project or the Crystallography Open Database and relaxing it with the learned potential PET-OMat"}, "values": {"anisotropy_constant_MJ_per_m3": 0.18, "anisotropy_energy_meV_per_magnetic_atom": 0.14, "easy_axis": "c", "direction_is_clear_of_the_known_error": false, "orbital_moments_μB": {"spins along c": {"Gd": 0.016}, "spins along [110]": {"Gd": 0.016}}}, "ground_state": {"method": "r²SCAN+rVV10", "program": "dft", "energy_above_hull_meV_per_atom": 3, "magnetic_order": "antiferromagnetic"}, "notes_on_the_results": {"notes": ["Spin–orbit coupling is added to the collinear state by second variation, and then self-consistently. In r²SCAN the spin moments within atomic spheres are Gd ±6.86 μB. Without spin–orbit coupling, and on a rough k-mesh, the gap is about 2.8 eV. With the coupling, the narrowest in the self-consistent runs is 2.42 eV.", "The easy axis comes out as c. Spins at right angles to it, along [110], cost 0.140 meV per magnetic atom more, so K = 0.183 MJ/m³. K is less than semilocal functionals can miss by for half-filled f shells, so which direction is easier isn't settled.", "In meV per magnetic atom, the energy along [110] less that along c is made of +0.048 from spin–orbit coupling in second variation, +0.004 from making it self-consistent and +0.088 from the dipolar fields between the atoms (without a sample's shape). Half the change in each element's spin–orbit energy is Gd +0.037, Bi −0.027, O +0.002, Br +0.010. That splits what two elements cause together equally between them, and would add up to the first part if second order were exact. Here the shares add up to +0.022, which is far from it, so they are at best a rough guide to which element causes the anisotropy.", "Orbital moments are means over a site's atoms, projected on orthogonalised (Löwdin) atomic orbitals, in second variation, and positive where parallel to the atom's spin.", "The dipolar part is summed over the spin density of the run without spin–orbit coupling. It leaves out each atom's field on itself, taking an atom to be all the points that lie nearest to it. With touching spheres as the atoms, it would be +0.089 meV per magnetic atom, in place of +0.088.", "In its projected form, r²SCAN sees the spin density only along the direction that is being tested, so a tilt of the spins away from that direction has no exchange field.", "The finest k-mesh has 256 points, with a smearing of 0.05 eV. The directions are compared by their free energies at that smearing. The PAW data and the cutoff, of 594 eV, are the defaults of the DFT code.", "The remaining notes are on the crystal's structure and ground state.", "The crystal's relaxation moved far from the starting structure."]}, "run_times": {"this_property": ["r²SCAN single point (12 atoms, 32 k-points, spin-polarised): 22 s on 8 vCPUs (Intel Xeon).", "NumPy and SciPy, dipolar sum over the spin density: 8 s on 8 vCPUs (Intel Xeon).", "r²SCAN single point with force-theorem magnetic anisotropy, continued from the converged state, 2 runs (12 atoms, 32 k-points, spin-polarised): 72 s and 3.1 min (256-point k-mesh for the non-self-consistent bands) on 8 vCPUs (Intel Xeon).", "r²SCAN+SOC single point, 2 runs (12 atoms, 256 k-points, non-collinear): 1.8 to 2.3 min each on 8 vCPUs (Intel Xeon).", "Together these used 71 vCPU-minutes."]}}